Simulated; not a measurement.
{"formula": "DyRh2Ge2", "space_group": "I4/mmm", "property": "electric field gradients and quadrupole couplings", "method": {"name": "r²SCAN", "program": "our DFT code", "known_error": "In our tests on 74 crystals, 83 quadrupole couplings of various elements lay typically 10% from the measured ones, and within 25% four times in five, though small ones can be far off."}, "notes": ["The gradients are for atoms at rest. Vzz is the tensor's principal value of largest size. A coupling is the size of eQVzz/h, for the isotope's tabulated quadrupole moment Q (Stone, IAEA, INDC(NDS)-0833, 2021).", "In our tests on five metals of lanthanides with 4f in the core, each relaxed in both codes, our DFT code's and VASP's gradients at atoms other than the lanthanide and Pt differed by up to a quarter, and small ones and their asymmetries by more.", "Any hyperfine field from the 4f moments of Dy is left out.", "The remaining notes are on the crystal's structure and ground state.", "Dy is calculated as trivalent, with its 4f electrons held in the core, so their moment and levels are left out. Its PAW file is pslibrary's, regenerated with an added f projector that was set by agreement with VASP."], "caution": "Some of these results are doubtful; see the notes after them.", "values": {"sites": {"Dy": {"Vzz_1e21_V_per_m2": null}, "Rh": {"Vzz_1e21_V_per_m2": -1.8, "asymmetry": 0.0}, "Ge": {"Vzz_1e21_V_per_m2": 3.64, "asymmetry": 0.0, "Vzz_axis": "along c (towards a neighbouring Ge)", "isotope": "73Ge", "quadrupole_coupling_size_MHz": 17.3, "highest_NQR_line_MHz": 2.88}}}, "structure": {"cell": {"a": 4.103, "c": 10.281}, "sites": [["Dy", "2a", 0, 0, 0], ["Rh", "4d", 0, 0.5, 0.25], ["Ge", "4e", 0, 0, 0.3783]], "relaxed_in": "r²SCAN", "starting_structure": "a calculated one from the Materials Project"}, "ground_state": {"method": "r²SCAN", "program": "our DFT code", "energy_above_hull_meV_per_atom": 0, "magnetic_order_without_4f_moments": "none"}, "notes_on_the_results": {"notes": ["In 10²¹ V/m², Vzz comes out as −7.16 (asymmetry 0.00) at Dy. That isn't given as a value, since the 4f electrons are frozen as a round shell, which leaves out their own gradient.", "By Löwdin's projections, Ge's p orbital along the axis of Vzz holds 0.91 electrons, and the two across it 1.03 each on average. These counts move charge from anions to cations, so they compare only between sites with like neighbours, and to about 0.03 electron. In our tests an imbalance of under 0.2 electron followed the gradient poorly.", "At Rh, a coarser mesh of k-points may change the gradient by up to a quarter, or by 0.04 × 10²¹ V/m² where it is small."]}, "run_times": {"this_property": ["Our DFT code, r²SCAN single point with electric field gradients, 2 runs (5 atoms): 16 s (2,048 k-points) and 29 s (4,608 k-points) on 4 vCPUs (AMD EPYC).", "Our DFT code, r²SCAN single point (5 atoms, 972 k-points): 13 s on 4 vCPUs (AMD EPYC).", "Together these used 3.9 vCPU-minutes."]}}